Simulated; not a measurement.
{"formula": "Ca2Mg5Ag5", "space_group": "Pmmm", "property": "electric field gradients and quadrupole couplings", "method": {"name": "r²SCAN", "program": "dft", "known_error": "In our tests on 74 crystals, 83 quadrupole couplings of various elements lay typically 10% from the measured ones, and within 25% four times in five, though small ones can be far off."}, "notes": ["The gradients are for atoms at rest. Vzz is the tensor's principal value of largest size. A coupling is the size of eQVzz/h, for the isotope's tabulated quadrupole moment Q (Stone, IAEA, INDC(NDS)-0833, 2021). A site's number counts its element's sites in the structure's order."], "caution": "Some of these results are doubtful; see the notes after them.", "values": {"sites": {"Ca1": {"Vzz_1e21_V_per_m2": -1.35, "asymmetry": 0.8, "isotope": "43Ca", "quadrupole_coupling_size_MHz": 1.33, "highest_NQR_line_MHz": 0.266}, "Ca2": {"Vzz_1e21_V_per_m2": 1.37, "asymmetry": 0.03, "isotope": "43Ca", "quadrupole_coupling_size_MHz": 1.35, "highest_NQR_line_MHz": 0.289}, "Mg1": {"Vzz_1e21_V_per_m2": 1.53, "asymmetry": 0.05, "Vzz_axis": "along b", "isotope": "25Mg", "quadrupole_coupling_size_MHz": 7.38, "highest_NQR_line_MHz": 2.21}, "Mg2": {"Vzz_1e21_V_per_m2": 1.64, "asymmetry": 0.31, "Vzz_axis": "at 63° to its shortest bond (to Ag)", "isotope": "25Mg", "quadrupole_coupling_size_MHz": 7.89, "highest_NQR_line_MHz": 2.32}, "Ag1": {"Vzz_1e21_V_per_m2": 6.65, "asymmetry": 0.12}, "Ag2": {"Vzz_1e21_V_per_m2": -1.79, "asymmetry": 0.1}, "Ag3": {"Vzz_1e21_V_per_m2": -4.03, "asymmetry": 0.06}}}, "structure": {"cell": {"a": 4.578, "b": 5.903, "c": 9.895}, "sites": [["Ca", "1a", 0, 0, 0], ["Ca", "1g", 0, 0.5, 0.5], ["Mg", "1d", 0.5, 0, 0.5], ["Mg", "4v", 0.5, 0.2505, 0.2395], ["Ag", "1f", 0.5, 0.5, 0], ["Ag", "2q", 0, 0, 0.3312], ["Ag", "2r", 0, 0.5, 0.1678]], "relaxed_in": "r²SCAN", "starting_structure": "a calculated one from the Alexandria database"}, "ground_state": {"method": "r²SCAN", "program": "dft", "energy_above_hull_meV_per_atom": 46, "magnetic_order": "none"}, "notes_on_the_results": {"notes": ["At Ca1, Ca2, Ag1, Ag2 and Ag3, a coarser mesh of k-points may change the gradient by up to a quarter, or by 0.04 × 10²¹ V/m² where it is small."]}, "run_times": {"this_property": ["r²SCAN single point with electric field gradients, 2 runs (12 atoms): 9 s (336 k-points) and 11 s (720 k-points) on 16 vCPUs (AMD EPYC)."]}}